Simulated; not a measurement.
{"material": "amorphous Sn₆₆Si₂₀Mg₁₄ oxide", "nominal_atomic_percent": {"Mg": 4.9, "O": 65.03, "Si": 6.99, "Sn": 23.08}, "how_its_cells_were_made": "The learned potential PET-MAD-S 1.6 cooled 6 melts of about 100 atoms (starting temperature 3200 to 3600 K) at 69 to 80 K/ps, with its pressure corrected to DFT's, to 45% of their starting temperature, and then to 300 K in a few ps. VASP, in r²SCAN+rVV10 without spin, then relaxed each glass's atoms and volume at 0 K. Springs kept the hot anions from pairing. So fast a quench leaves more disorder than a real glass has, and the composition may really crystallise or unmix.", "cell": "Number 6 of 6. One cell's values scatter about the glass's.", "atoms_in_the_cell": {"Mg": 4, "O": 64, "Si": 7, "Sn": 23}, "structure": {"method": "A learned potential's quench, last relaxed in r²SCAN+rVV10 by our DFT code.", "cubic_cell_side_angstrom": 10.846, "positions_angstrom": {"Mg": [[1.04, 8.89, 8.65], [9.27, 9.86, 1.93], [6.42, 8.23, 7.12], [8.26, 5.17, 6.19]], "O": [[2.3, 0.13, 1.84], [5.24, 0.8, 2.54], [1.97, 0.99, 10.3], [9.73, 1.88, 7.13], [3.46, 1.31, 6.7], [4.72, 7.31, 6.33], [7.91, 2.93, 10.06], [8.39, 0.23, 0.3], [9.29, 8.1, 4.46], [4.93, 10.38, 4.92], [1.57, 2.67, 8.06], [2.79, 8.78, 5.78], [5.2, 9.75, 7.67], [2.32, 6.34, 6.9], [4.38, 9.13, 2.74], [5.97, 7.36, 8.8], [10.05, 10.58, 5.7], [5.63, 4.53, 10.26], [7.24, 9.26, 5.62], [1.64, 10.6, 7.74], [1.66, 10.76, 4.21], [8.01, 3.93, 4.44], [10.34, 0.87, 1.88], [9.69, 6.02, 3.0], [1.61, 9.24, 10.67], [7.04, 6.61, 5.86], [10.34, 10.32, 9.14], [6.55, 1.34, 7.94], [9.12, 3.83, 1.7], [10.39, 2.04, 4.47], [4.12, 5.37, 1.66], [7.3, 9.73, 2.37], [0.21, 5.76, 0.76], [2.63, 4.98, 3.79], [2.73, 3.37, 0.87], [10.41, 4.78, 8.53], [9.18, 6.7, 7.31], [10.34, 2.31, 9.93], [7.18, 6.22, 1.33], [3.12, 8.19, 8.44], [10.45, 4.71, 5.47], [10.75, 8.46, 2.43], [5.49, 1.93, 10.78], [4.9, 7.57, 0.24], [7.55, 1.74, 2.04], [5.1, 4.9, 5.24], [2.92, 2.01, 3.58], [4.03, 10.23, 10.83], [2.2, 7.04, 1.62], [0.08, 7.3, 9.38], [5.53, 7.17, 3.78], [0.69, 3.54, 2.68], [7.53, 4.04, 7.7], [4.26, 3.32, 8.21], [2.67, 3.68, 6.01], [8.58, 6.06, 9.9], [8.08, 9.06, 7.98], [9.35, 8.48, 0.38], [0.22, 8.48, 6.82], [5.4, 2.19, 5.17], [5.39, 3.48, 2.86], [6.54, 9.71, 10.33], [7.94, 1.19, 5.07], [0.93, 6.95, 4.35]], "Si": [[10.44, 7.38, 3.63], [2.48, 10.59, 0.27], [9.82, 6.27, 8.73], [5.59, 6.38, 5.27], [3.01, 2.73, 7.36], [3.22, 7.68, 6.88], [9.45, 1.25, 5.62]], "Sn": [[9.04, 5.71, 1.06], [9.14, 8.63, 6.35], [4.78, 8.95, 9.47], [9.84, 3.99, 3.7], [9.1, 2.07, 0.71], [8.58, 9.65, 9.76], [4.18, 7.29, 2.07], [6.24, 9.16, 3.92], [6.34, 0.27, 0.98], [5.3, 0.6, 6.62], [1.02, 1.5, 2.99], [0.69, 1.1, 8.84], [6.1, 2.98, 8.94], [3.99, 3.51, 4.42], [3.62, 0.05, 3.44], [6.39, 6.36, 10.38], [0.51, 7.79, 0.57], [9.18, 3.24, 8.51], [4.7, 3.5, 0.97], [1.22, 9.96, 5.95], [6.86, 2.36, 3.8], [1.99, 4.96, 1.81], [1.48, 5.36, 5.47]]}}, "density": {"method": "The volume that VASP's r²SCAN+rVV10 gave after the learned potential's quench.", "known_error": "It was 4% from the measured density (root mean square) in 45 oxide glasses and dense films.", "g_per_cm3": 5.27}, "thermal_conductivity": {"method": "Calculated by the harmonic theory of Allen and Feldman, in r²SCAN+rVV10 without spin, by our plane-wave PAW DFT code. That relaxed the cell's atoms again at its volume, to 0.003 eV/Å, and found its force constants by perturbation theory, at 500 eV and Γ. They were interpolated to 4×4×4 wavevectors, with the long-ranged forces of the Born charges. A mode's diffusivity sums its couplings to the others by the heat flux, and we gave that sum's delta function a Gaussian's standard deviation of 1.2 meV, which is four spacings of the lower half of the modes. The modes have Bose–Einstein statistics, and the structure is frozen at every temperature. Anharmonicity, the long free paths of sound waves, any electrons' heat and a film's interfaces are left out.", "known_error": "It usually reads low, and it failed its check on films. For about 55 bulk oxide glasses at room temperature, it gave a median 0.8 of the measured value, and 0.65 to 1.1 for eight in ten. About a quarter of those were measured as diffusivities, which we multiplied by our own heat capacities. For 19 oxide and nitride films the median was 0.8 too, but that range was 0.5 to 1.6, and it predicted the changes between one laboratory's films no better than assuming none. In–Zn and In–Ga–Zn oxides read 0.45 to 0.75, and no oxide of Hf or Zr could be checked. Other temperatures are nearly unchecked, and the cold values can be much lower still, as Si₃N₄'s was at 100 K.", "at_300_k_w_per_m_k": 0.72, "along_x_y_and_z_at_300_k_w_per_m_k": [0.743, 0.676, 0.741], "by_temperature_w_per_m_k": {"100 K": 0.402, "150 K": 0.533, "200 K": 0.62, "250 K": 0.679, "300 K": 0.72, "400 K": 0.771, "500 K": 0.8, "600 K": 0.818}}, "dielectric_response": {"method": "Perturbation theory in r²SCAN+rVV10 by our DFT code, on a shifted 2×2×2 mesh, with the ions' part from the harmonic modes at Γ. One soft mode can dominate that part in a cell.", "known_error": "These weren't themselves checked against measurements. In 356 oxide cells both constants were a median 2% above those of a method in VASP, whose static constant erred by about 25% against measured oxides. That one was 1.6 to 1.8 times too high for five of nine films with much La or Zr, and only 0.4 to 0.6 of the four highest measured constants, those of Nb₂O₅, SrTa₂O₆, LaLuO₃ and a bismuth borate.", "electronic_dielectric_constant": 3.59, "static_dielectric_constant": 10.2, "mean_born_charges_e": {"Mg": 2.18, "O": -1.93, "Si": 3.38, "Sn": 3.97}}, "run_times": ["r²SCAN+rVV10 relaxation, perturbation theory with a field and Allen–Feldman sums in our DFT code (98 atoms): 526 s on 16 vCPUs (AMD EPYC)."]}